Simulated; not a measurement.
{"material": "amorphous La₀.₇Lu₀.₃O₁.₀₉N₀.₂₇ on GaN", "family": "amorphous insulators on GaN and silicon carbide", "design": {"channel": "GaN", "host": "La", "guest": "Lu", "share": 0.3, "nitrogen": 0.2}, "what": "one cell of amorphous La₀.₇Lu₀.₃O₁.₀₉N₀.₂₇", "formula": "La28Lu12N10O45", "method": "Quenched from the melt with the learned potential PET-MAD, which also gave the vibrations, and relaxed with its cell in r²SCAN (our DFT code). The gap with vibrations is from one snapshot, so its difference from the gap at rest is noisy. A gap is at Γ. It passes over one filled level for every 20 anions, and up to as many empty ones that are spread over fewer than ten atoms. The optical permittivity is from r²SCAN in VASP.", "check_against_measurements": {"summary": "Barriers for holes were compared with 18 photoemission values from three groups, mostly of simple oxides on GaN. A change of insulator within one group's values was 0.63 eV off, against 1.03 eV for predicting no change, but among the metal oxides alone it was hardly better than predicting no change. Barriers for electrons failed the same check (1.6 eV off, no better than no change), and oxynitrides, the interface's own dipole and the other properties are unchecked.", "properties": {"barrier for holes": {"bar": "missed, with an error in a change of 0.63 eV, where 0.5 was allowed and predicting no change gives 1.03", "least_change_taken_as_resolved": "0.65 eV"}}, "failed": {"barrier for electrons": "an error in a change of 1.63 eV, against a bar of 0.50 and 1.60 for predicting no change"}}, "known_limit": "Against 12 measured cases on GaN and SiC, ten of this method's conduction edges were within about 0.8 eV, as often high as low. MgO's was about 3 eV too low, and that of an oxide of Al and Ti 1.5 eV too high. So a change in the barrier for electrons between insulators was no better than predicting none.", "caveats": ["By our own rule, a cell is partly crystallised if its cations' strongest Bragg peak is over half a perfect crystal's. Glassy ones have 0.15 to 0.4 of it, and some lie between.", "The hybrid's gaps of these glasses can miss those of real films by about 2 eV either way. Silica's is 9.9 eV against a measured 8.9 (Afanas'ev and Stesmans, 2000), and MgO's barriers on GaN are 2.3 eV for holes and 0.1 for electrons, against a measured 1.2 and 2.8 (Supardan and colleagues, 2019)."], "quench_ps": 13.8, "partly_crystallised": false, "density_g_cm3": 6.676, "optical_permittivity_zz": 4.437, "gap_ev": {"r2scan": 2.234, "hse06": 3.008, "dielectric_dependent_pbe0": 3.552, "dielectric_dependent_pbe0_with_vibrations": 3.403}, "cations": {"La": {"anions_around": 5.75, "median_bond_angstrom": 2.444}, "Lu": {"anions_around": 5.417, "median_bond_angstrom": 2.208}}, "largest_force_left_ev_angstrom": 0.102, "structure_from_learned_potential": {"lattice_angstrom": [[11.909, 0.0, 0.0], [0.0, 11.909, 0.0], [0.0, 0.0, 11.909]], "sites_fractional": [["N", 0.1327, 0.376, 0.2876], ["La", 0.5282, 0.5542, 0.115], ["Lu", 0.165, 0.9426, 0.8488], ["O", 0.8973, 0.0704, 0.4315], ["La", 0.0518, 0.9684, 0.3429], ["La", 0.9968, 0.7172, 0.7792], ["N", 0.3659, 0.4014, 0.7317], ["N", 0.3918, 0.9553, 0.0837], ["O", 0.3309, 0.0202, 0.7916], ["O", 0.1631, 0.0731, 0.969], ["La", 0.0437, 0.7667, 0.1173], ["O", 0.1516, 0.8695, 0.6782], ["Lu", 0.2232, 0.0249, 0.1265], ["O", 0.5542, 0.7614, 0.6585], ["Lu", 0.7288, 0.1929, 0.7506], ["La", 0.2377, 0.7541, 0.532], ["La", 0.9798, 0.1366, 0.9872], ["N", 0.1234, 0.595, 0.4508], ["La", 0.4873, 0.2719, 0.5758], ["N", 0.5958, 0.1147, 0.6396], ["Lu", 0.3694, 0.8235, 0.2263], ["La", 0.4845, 0.3574, 0.8808], ["O", 0.2923, 0.162, 0.2116], ["O", 0.328, 0.4202, 0.4575], ["O", 0.3668, 0.4537, 0.0353], ["Lu", 0.7143, 0.0526, 0.5081], ["O", 0.8295, 0.095, 0.6454], ["O", 0.8669, 0.5601, 0.7602], ["Lu", 0.2479, 0.474, 0.608], ["O", 0.3406, 0.6287, 0.6163], ["La", 0.9879, 0.4371, 0.1482], ["O", 0.5632, 0.9458, 0.8925], ["N", 0.9399, 0.8157, 0.2853], ["O", 0.87, 0.7592, 0.0404], ["N", 0.8551, 0.3824, 0.4987], ["O", 0.1465, 0.7843, 0.9361], ["O", 0.1413, 0.0749, 0.4796], ["O", 0.7052, 0.6758, 0.356], ["Lu", 0.249, 0.0239, 0.611], ["La", 0.2515, 0.3101, 0.09], ["La", 0.8347, 0.1162, 0.247], ["La", 0.7259, 0.4792, 0.3706], ["O", 0.0944, 0.3094, 0.9683], ["O", 0.3759, 0.6972, 0.1057], ["O", 0.8762, 0.3066, 0.7319], ["Lu", 0.4819, 0.8068, 0.9878], ["O", 0.5274, 0.8856, 0.2967], ["La", 0.2364, 0.2281, 0.7842], ["La", 0.967, 0.9606, 0.6499], ["O", 0.875, 0.4619, 0.9871], ["O", 0.5529, 0.1844, 0.0589], ["O", 0.1269, 0.5841, 0.119], ["O", 0.3489, 0.2242, 0.9397], ["O", 0.6726, 0.1153, 0.345], ["O", 0.7843, 0.1407, 0.9119], ["La", 0.9919, 0.4229, 0.836], ["La", 0.9238, 0.6894, 0.4214], ["O", 0.6338, 0.3487, 0.7197], ["N", 0.9241, 0.7729, 0.6038], ["O", 0.4143, 0.6931, 0.8686], ["La", 0.76, 0.6218, 0.9398], ["O", 0.688, 0.8824, 0.5313], ["O", 0.6566, 0.4174, 0.2037], ["O", 0.6739, 0.5775, 0.5846], ["Lu", 0.7404, 0.7441, 0.6402], ["La", 0.5412, 0.7668, 0.4491], ["Lu", 0.4496, 0.0723, 0.9602], ["O", 0.7745, 0.7787, 0.808], ["Lu", 0.7746, 0.4454, 0.6539], ["O", 0.0341, 0.0572, 0.1705], ["O", 0.1236, 0.5621, 0.7933], ["O", 0.8854, 0.2589, 0.1251], ["La", 0.769, 0.9313, 0.9336], ["N", 0.6163, 0.4783, 0.9597], ["La", 0.504, 0.9473, 0.6956], ["O", 0.3698, 0.9059, 0.5464], ["La", 0.2551, 0.6137, 0.9506], ["O", 0.3188, 0.1862, 0.6086], ["O", 0.908, 0.5165, 0.306], ["O", 0.1072, 0.0963, 0.7209], ["O", 0.7713, 0.9858, 0.1226], ["La", 0.7121, 0.3171, 0.0445], ["La", 0.7362, 0.8088, 0.2041], ["La", 0.4936, 0.5943, 0.7231], ["La", 0.5047, 0.0978, 0.2485], ["O", 0.3595, 0.7107, 0.37], ["La", 0.9624, 0.2233, 0.5671], ["O", 0.1111, 0.3538, 0.5758], ["O", 0.4436, 0.2025, 0.3953], ["O", 0.1972, 0.8798, 0.2317], ["Lu", 0.0266, 0.4397, 0.43], ["La", 0.252, 0.5449, 0.3102], ["O", 0.9719, 0.9425, 0.8504], ["La", 0.2528, 0.2406, 0.4035], ["N", 0.625, 0.7247, 0.0601]]}, "structure_after_r2scan": {"lattice_angstrom": [[11.646, -0.051, 0.112], [-0.051, 12.24, -0.711], [0.112, -0.711, 11.995]], "sites_fractional": [["N", 0.1537, 0.3994, 0.2845], ["La", 0.5137, 0.5796, 0.1215], ["Lu", 0.1583, 0.9097, 0.8289], ["O", 0.8692, 0.0762, 0.4278], ["La", 0.0219, 0.9865, 0.3004], ["La", 0.0375, 0.658, 0.6898], ["N", 0.3784, 0.47, 0.7805], ["N", 0.4268, 0.9643, 0.0957], ["O", 0.3077, 0.0044, 0.7594], ["O", 0.1586, 0.0441, 0.9653], ["La", 0.0539, 0.7585, 0.0698], ["O", 0.1398, 0.8395, 0.657], ["Lu", 0.2566, 0.0399, 0.1108], ["O", 0.4919, 0.7488, 0.5986], ["Lu", 0.7114, 0.201, 0.7596], ["La", 0.2859, 0.7571, 0.5478], ["La", 0.9855, 0.1355, 0.0504], ["N", 0.0962, 0.6002, 0.4869], ["La", 0.4942, 0.2503, 0.5647], ["N", 0.5783, 0.1093, 0.658], ["Lu", 0.362, 0.8304, 0.2107], ["La", 0.4847, 0.3607, 0.8764], ["O", 0.3347, 0.1823, 0.2108], ["O", 0.3495, 0.3708, 0.4683], ["O", 0.364, 0.4611, 0.0373], ["Lu", 0.7066, 0.0461, 0.5307], ["O", 0.8249, 0.0804, 0.6654], ["O", 0.8837, 0.544, 0.7641], ["Lu", 0.2604, 0.4208, 0.6435], ["O", 0.3258, 0.5771, 0.5866], ["La", 0.0001, 0.4499, 0.1513], ["O", 0.5926, 0.9553, 0.8988], ["N", 0.9403, 0.8061, 0.2448], ["O", 0.8685, 0.7885, 0.9999], ["N", 0.8494, 0.3615, 0.4861], ["O", 0.1393, 0.7542, 0.8845], ["O", 0.1211, 0.0663, 0.4646], ["O", 0.727, 0.6839, 0.411], ["Lu", 0.2652, 0.0627, 0.5781], ["La", 0.2688, 0.3241, 0.1082], ["La", 0.7873, 0.1843, 0.2968], ["La", 0.7201, 0.4908, 0.3888], ["O", 0.1001, 0.294, 0.9891], ["O", 0.3713, 0.7159, 0.0729], ["O", 0.8732, 0.3038, 0.7395], ["Lu", 0.4971, 0.8186, 0.978], ["O", 0.5372, 0.898, 0.2891], ["La", 0.2324, 0.1756, 0.8334], ["La", 0.9759, 0.9497, 0.6309], ["O", 0.8613, 0.4629, 0.0068], ["O", 0.6244, 0.161, 0.16], ["O", 0.0915, 0.5737, 0.0388], ["O", 0.3874, 0.2025, 0.9697], ["O", 0.6302, 0.155, 0.4176], ["O", 0.6503, 0.2109, 0.9259], ["La", 0.9935, 0.4193, 0.8593], ["La", 0.9394, 0.7023, 0.4003], ["O", 0.6309, 0.3447, 0.7069], ["N", 0.9015, 0.7669, 0.601], ["O", 0.4128, 0.7301, 0.8385], ["La", 0.7515, 0.6112, 0.9325], ["O", 0.6639, 0.8867, 0.5585], ["O", 0.6168, 0.4543, 0.227], ["O", 0.6757, 0.5505, 0.5846], ["Lu", 0.7255, 0.7272, 0.6045], ["La", 0.5484, 0.7845, 0.4191], ["Lu", 0.5319, 0.0984, 0.0078], ["O", 0.6932, 0.7372, 0.7844], ["Lu", 0.781, 0.4296, 0.6526], ["O", 0.1012, 0.1239, 0.1973], ["O", 0.1343, 0.5018, 0.7622], ["O", 0.8806, 0.2816, 0.1547], ["La", 0.7887, 0.885, 0.866], ["N", 0.6114, 0.482, 0.9742], ["La", 0.4966, 0.9392, 0.7039], ["O", 0.3715, 0.9204, 0.5334], ["La", 0.2736, 0.599, 0.9143], ["O", 0.3145, 0.2358, 0.6681], ["O", 0.9061, 0.5208, 0.3169], ["O", 0.1034, 0.1066, 0.6964], ["O", 0.8679, 0.0316, 0.1697], ["La", 0.7073, 0.3481, 0.0724], ["La", 0.7606, 0.8497, 0.1708], ["La", 0.4954, 0.6014, 0.7033], ["La", 0.491, 0.0843, 0.285], ["O", 0.369, 0.7076, 0.3407], ["La", 0.9692, 0.2077, 0.5763], ["O", 0.1103, 0.3339, 0.5335], ["O", 0.3689, 0.1308, 0.4475], ["O", 0.195, 0.8988, 0.1899], ["Lu", 0.0189, 0.4395, 0.433], ["La", 0.2839, 0.5233, 0.3898], ["O", 0.9729, 0.9425, 0.8244], ["La", 0.2205, 0.2302, 0.3786], ["N", 0.6309, 0.7322, 0.0615]]}, "run_times": ["r²SCAN and HSE06 on the channel's crystal in our DFT code (4 atoms): 11 s on 16 vCPUs (Intel Xeon).", "melt, quench and vibrations of the glass with PET-MAD, 6 runs (95 atoms): 1,279 to 1,989 s each on 4 vCPUs (AMD EPYC).", "r²SCAN relaxation of the glass in our DFT code, 6 runs (95 atoms): 435 to 1,860 s each on 16 vCPUs (Intel Xeon).", "levels of the glass in our DFT code, once with HSE06 and twice with dielectric-dependent PBE0, 6 runs (95 atoms): 845 to 1,136 s each on 16 vCPUs (Intel Xeon).", "melt and quench of the insulator on the channel with PET-MAD, 10 runs (278 atoms): 510 to 1,710 s each on 16 vCPUs (AMD EPYC, Intel Xeon).", "r²SCAN relaxation of the stack in our DFT code, 10 runs (368 atoms): 792 to 2,317 s each on 16 vCPUs (Intel Xeon)."]}